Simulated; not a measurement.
{"film": "amorphous InGaZnO₄ of low density (5.53 g/cm³)", "defect": "an oxygen vacancy", "series": "Oxygen vacancies in amorphous InGaZnO₄ of low density (5.53 g/cm³), from site to site", "method": "Plane-wave PAW DFT in our DFT code, at the one k-point (¼, ¼, ¼) and at the film's own fixed lattice. r²SCAN found the structures, with the middle of a smooth cutoff at 330 eV in the searches and then at 540 eV. HSE06, DD-PBE0 and HISS are single points at those structures, at 510 eV. DD-PBE0 has 1/ε∞ = 0.292 of exact exchange, by the film's calculated ε∞, and HISS is a double range-separated hybrid. An even number of electrons was relaxed without spin, and then tested for a lower magnetic state in r²SCAN, but in the hybrids only at saddles with a narrow gap. \"HSE06, relaxed\" is no single point, but has each structure converged again in HSE06. At each charge DFT relaxed starting structures about the site, and for a full shell that stayed there a learned potential proposed more. The lowest form at the site was taken, which needn't be the lowest in the cell. Where hops were searched, it then settled, step by step, into any lower minimum that it reaches with its electrons kept, either over less than 0.2 eV or, if that minimum is no hop away, by a way no higher than its lowest hop. Values are for the settled form unless they say otherwise. A vacancy lies at that O site of the perfect film which is left over when all O are matched to those by the least movement, so it can move while trapped electrons stay on some of the same metals. An ionised one often settles at another site, and its main level then includes that move. Annealing, which wasn't done, would let an ionised one find lower sites and the glass close up further about it, and so raise its levels. A formation energy has the Fermi level at the conduction edge, counts O from ½O₂ and H from ½H₂ at rest, and has Kumagai and Oba's correction for a charge's images. A level (q/q′) is the Fermi level at which those charges tie. Levels are counted from the same method's conduction edge in the perfect cell, with its atoms at rest, so a negative one is in the gap and a positive one in the band. That edge is at Γ, from a 2×2×2 mesh. Electrons that spread over more than a quarter of the atoms are the band's, and give no value. Atoms' shares and charges, lengths and harmonic wavenumbers are r²SCAN's. A free energy adds the ideal gas and three modes for each atom that comes or goes, and no other change in the film's vibrations or edges. To see whether the glass itself had relaxed, each full shell's form was undone, with any missing O put back in the best of up to 25 holes. A form one hop away wasn't, and may include such a gain. It's the end of one of the lowest few hops, and others may end lower. In, Ga and Zn count as bonded to O within 2.65, 2.35 and 2.5 Å, and to H within 2.45, 2.2 and 2.25. A bond to O is broken or made if it passes that by 0.15 Å on both sides. Coordinates are in Å from the O, the vacant site, the H or the middle of two H.", "film's_making": "The film is modelled by 8 cubic, periodic and stoichiometric cells of 168 atoms, with no surface and no hydrogen of their own. A learned potential cooled each from a melt, at 10 K/ps from 1,900 to 700 K, in a swollen box that it then released, which left it less dense, with wider voids. r²SCAN relaxed the cells to zero pressure, though a cube keeps a shear stress of about 1 GPa, and aged them: it put a vacancy (neutral, and +2) or a proton at each O, or a hydride beside each metal atom, relaxed, undid that and relaxed again, and kept any form that was over 0.04 eV lower with no O–O or metal–metal bond. A wider search can still find lower ones. A sputtered or ALD film isn't made so, and its structure may differ.", "known_errors": "At 34 sites r²SCAN's search was repeated with twice the effort and another seed. Of their 60 forms, 49 kept their energy within 0.05 eV. Seven came out lower, by up to 0.4 eV (about 30% of r²SCAN's gap), and four higher, by up to 0.75. Forms in five compositions were relaxed again in cells eight times as large, in r²SCAN at the lower cutoff and with no new search. Some bare vacancies then gave their electrons to the band, and fell by 0.4 to 1.5 eV (30% of r²SCAN's gap or more), so the small cell can hold forms that a film wouldn't. They were all three neutral ones whose filled level lay within 0.3 eV of the conduction edge, three of 13 from there to 0.7, and seven of nine at +1 within 0.6, but none of 13 deeper forms. With electrons kept at the defect, 39 levels moved by 0.05 eV (root mean square; 4% of that gap), and 81 formation energies by 0.06, but 20 others, in which more than five atoms move over 0.5 Å, by 0.18 (15%). At the same structures, 16 r²SCAN levels differed in VASP by 0.04 eV, and 40 formation energies by 0.07 (root mean squares; 3 and 5% of the gap). From each method's conduction edge, 29 levels lay on average 0.57 eV higher in r²SCAN than in the RPA with G₀W₀'s edge, and 0.40 higher in HSE06 (19 and 14% of G₀W₀'s gap). DD-PBE0's and HISS's differed from the RPA's by 2 and 5% of it (root mean squares), though their gaps are 17% wider. Where the ionised vacancy barely stays at its site, how far it settles depends on the search. ", "lab_check": "We found no measured thermodynamic level or formation energy of this defect in an amorphous film, so those and their trends with composition are unchecked. In crystalline ZnO, each method makes the vacancy deep, with no stable +1 charge, as is observed. Its filled level's depth there was 32% (1.0 eV) less than its absorption peak's energy in HSE06, which misses our bar of 0.8 eV, and 9 to 11% less in DD-PBE0 and HISS. With no bar set, 53 neutral vacancies' filled levels in amorphous InGaZnO₄ were compared with the mean optical depths of states in two sorts of transistor, which were put down to vacancies only by comparison with DFT. On average HSE06's were 17 and 31% too shallow, DD-PBE0's 36 and 13% too deep, and HISS's within 15%. HSE06's gap of amorphous InGaZnO₄ is 21% under measured ones, and DD-PBE0's and HISS's are 8 to 9% over.", "cell": {"atoms": "In24 Ga24 Zn24 O96", "side_Å": 13.27, "film's_density_g/cm³": 5.53}, "site": "cell 6, site 164 (InGaZn2), an O that was chosen at random, apart from its cell's others", "that_O_in_the_perfect_film": {"its_metals_(and_how_many_O_each_has)": "Ga at 1.83 Å (4 O), Zn at 1.98 Å (4 O), In at 2.16 Å (5 O), Zn at 2.49 Å (5 O)", "Bader_charge_e": -1.31, "electron's_potential_energy_over_the_mean_at_O_eV": 0.01, "atoms_within_3.5_Å_xyz": "O 0.00 0.00 0.00; Ga 1.62 -0.84 0.06; Zn -0.22 0.96 -1.71; In -1.22 1.46 1.03; Zn -1.74 -1.66 0.65; O -1.70 2.03 -0.94; O 1.70 -1.70 -1.63; O -0.44 -2.89 -0.09; O -2.11 -0.24 2.03; O 0.46 2.65 1.34; O 2.96 0.38 0.43; O -2.78 -1.12 -0.97; O 2.19 -2.24 1.09; O -0.99 0.02 -3.23; O 1.12 2.03 -2.55"}, "cell's_gap_eV": {"r²SCAN": 1.4, "HSE06": 2.57, "DD-PBE0": 3.68, "HISS": 3.44, "HSE06, relaxed": 2.65}, "calculated_static_permittivity_in_the_correction": 11.0, "charges": [{"charge": "+2", "starting_structures": "28, of which 3 went to another place or bonding", "has_settled_at_another_O_site": {"its_metals_(and_how_many_O_each_has)": "Ga at 1.85 Å (4 O), In at 2.08 Å (4 O), In at 2.19 Å (6 O)", "Bader_charge_e": -1.3, "electron's_potential_energy_over_the_mean_at_O_eV": -0.15}, "from_the_chosen_site_Å": 3.02, "film's_change": {"furthest_move": "O by 2.14 Å", "move_over_0.5_Å": "3 O", "bonds_broken": "1 In–O", "bonds_made": "1 In–O, 1 Ga–O and 1 Zn–O"}, "atoms_within_3.5_Å_xyz": "O -2.12 0.19 -0.26; In -0.90 1.92 0.48; Ga -1.63 -1.55 -0.45; In 1.69 0.90 -1.45; O 2.48 -0.50 -0.20; O 0.17 2.38 -1.16; O -0.61 -2.59 0.61; O 0.66 -0.28 -2.81; O -1.21 -2.12 -2.18; In 0.56 -2.32 2.28; O 2.46 2.17 0.37; O 1.15 -0.50 3.16; O 0.18 2.69 2.11", "formation_energy_eV": {"r²SCAN": 3.98, "HSE06": 4.22, "DD-PBE0": 5.23, "HISS": 5.31, "HSE06, relaxed": 4.27}, "of_which_the_images'_correction_in_r²SCAN_eV": 0.49, "a_lower_form_one_hop_away": {"hop": "the vacancy moves", "barrier_in_r²SCAN_eV": 0.31, "formation_energy_eV": {"r²SCAN": 3.15, "HSE06": 3.27, "DD-PBE0": 4.25, "HISS": 4.16, "HSE06, relaxed": 3.34}}, "formation_energy_at_the_chosen_site,_before_it_settles_eV": {"r²SCAN": 4.57, "HSE06": 4.8, "DD-PBE0": 5.8, "HISS": 5.83, "HSE06, relaxed": 4.85}}, {"charge": "+1", "starting_structures": "3, of which 1 gave electrons to the conduction band", "trapped_electrons": {"of_the_highest_filled_level": "Ga with 4 O has 17% (and gains 0.30 e), Zn with 3 O has 16% (and gains 0.21 e), In with 4 O has 7% (and gains 0.15 e)", "closest_of_those_metals": "Zn–In at 3.09 Å, against 2.96 in the perfect film"}, "film's_change": {"furthest_move": "O by 0.73 Å", "move_over_0.5_Å": "1 O", "bonds_made": "1 Ga–O"}, "trapped_electrons'_Kohn–Sham_level_eV": {"r²SCAN": -0.67, "HSE06": -1.16, "DD-PBE0": -2.1, "HISS": -1.62, "HSE06, relaxed": -1.15}, "formation_energy_eV": {"r²SCAN": 4.48, "HSE06": 4.55, "DD-PBE0": 5.11, "HISS": 5.35, "HSE06, relaxed": 4.58}, "of_which_the_images'_correction_in_r²SCAN_eV": 0.14}, {"charge": "0", "starting_structures": "33", "trapped_electrons": {"of_the_highest_filled_level": "Ga with 3 O has 22% (and gains 0.74 e), Zn with 3 O has 17% (and gains 0.37 e)", "closest_of_those_metals": "Ga–Zn at 2.55 Å, against 3.13 in the perfect film"}, "film's_change": {"furthest_move": "Zn by 0.33 Å"}, "atoms_within_3.5_Å_xyz": "Ga 1.48 -0.67 -0.08; Zn 0.03 0.85 -1.53; In -1.22 1.50 1.02; Zn -1.87 -1.74 0.67; O -1.51 1.97 -0.97; O -0.43 -2.71 -0.16; O -2.04 -0.22 1.97; O 0.51 2.56 1.38; O 1.74 -1.71 -1.71; O 3.04 0.35 0.43; O 2.07 -2.09 1.00; O -2.80 -1.08 -0.97; O -0.87 0.04 -3.11; O 1.19 2.02 -2.55", "trapped_electrons'_Kohn–Sham_level_eV": {"r²SCAN": -0.96, "HSE06": -1.59, "DD-PBE0": -2.56, "HISS": -2.12, "HSE06, relaxed": -1.57}, "formation_energy_eV": {"r²SCAN": 3.97, "HSE06": 3.83, "DD-PBE0": 3.93, "HISS": 4.27, "HSE06, relaxed": 3.83}}], "level_(+2/0)_from_the_conduction_edge_eV": {"r²SCAN": 0.0, "HSE06": -0.19, "DD-PBE0": -0.65, "HISS": -0.52, "HSE06, relaxed": -0.22}, "that_level_with_the_lower_forms_one_hop_away_eV": {"r²SCAN": 0.41, "HSE06": 0.28, "DD-PBE0": -0.16, "HISS": 0.06, "HSE06, relaxed": 0.24}, "stable_charge_at_the_conduction_edge,_before_any_hop": {"r²SCAN": "0", "HSE06": "0", "DD-PBE0": "0", "HISS": "0", "HSE06, relaxed": "0"}, "those_methods_agree_on_it": true, "levels_with_every_charge_at_the_chosen_site_eV": {"(+2/0)": {"r²SCAN": -0.3, "HSE06": -0.48, "DD-PBE0": -0.93, "HISS": -0.78, "HSE06, relaxed": -0.51}, "(+2/+1)": {"r²SCAN": -0.1, "HSE06": -0.25, "DD-PBE0": -0.68, "HISS": -0.48, "HSE06, relaxed": -0.27}, "(+1/0)": {"r²SCAN": -0.5, "HSE06": -0.72, "DD-PBE0": -1.18, "HISS": -1.08, "HSE06, relaxed": -0.76}}, "correlation_energy_U_there,_the_second_electron's_level_less_the_first's_eV": {"r²SCAN": -0.41, "HSE06": -0.47, "DD-PBE0": -0.5, "HISS": -0.61, "HSE06, relaxed": -0.49}, "notes": ["In r²SCAN, HSE06, HISS and relaxed HSE06, the other charge is the stable one after that hop."], "note_on_the_runs": "A run of rough relaxations has up to four, with the time of all and the steps of the longest.", "run_times": ["rough r²SCAN relaxations of a search, in our DFT code, 23 runs (167 to 168 atoms): 55 to 457 s each on 8 vCPUs (AMD EPYC).", "relaxations with a learned potential, and not DFT, 2 runs (167 atoms): 4 to 6 s each on one shared H100.", "r²SCAN relaxation and single point, in our DFT code, 5 runs (167 to 168 atoms): 211 to 428 s each on 8 vCPUs (AMD EPYC, Intel Xeon).", "single points in HSE06, DD-PBE0, HISS, with the search for lower states, in our DFT code, 4 runs (167 to 168 atoms): 44 to 55 s each on one H200.", "HSE06 relaxation and single point, in our DFT code, 4 runs (167 to 168 atoms): 20 to 26 s each on one H200.", "single points in HSE06, DD-PBE0, HISS, with the search for lower states, in our DFT code (167 atoms): 161 s on one H100.", "HSE06 relaxation and single point, in our DFT code (167 atoms): 63 s on one H100.", "the molecule O₂ in each method, in our DFT code (2 atoms): 229 s on 8 vCPUs (AMD EPYC).", "r²SCAN force constants by finite differences, in our DFT code (168 atoms): 286 s on 8 vCPUs (AMD EPYC).", "single points in r²SCAN, HSE06, DD-PBE0, HISS, with the search for lower states, in our DFT code (168 atoms): 166 s on one H200.", "single points in HSE06, with the search for lower states, in our DFT code (168 atoms): 36 s on one H200."]}